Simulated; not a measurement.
{"formula": "Ag2GeTe2S", "space_group": "Cmc2_1", "property": "point defect", "of": {"defect": "Ni on Ge's site"}, "method": {"name": "r²SCAN+rVV10 supercell at one k-point, searched from several starting structures in PBEsol, corrected for its size, and set against HSE06's band edges", "program": "VASP 6.6.1, with our DFT code for the band edges and the permittivity, and pydefect 0.10.1 for the correction", "known_error": "Twenty-nine levels of Ti to Cu, nearly all in tetrahedral semiconductors, were 0.2 eV from measured ones on average, but both in gaps of over 3.5 eV were 0.8 too high; formation energies were 0.5 eV off for Schottky and Frenkel pairs, nearly all in halides, and a like calculation of neutral oxygen vacancies was 0.8 eV off."}, "notes": ["Only the nearest neighbours are listed, so longer bonds may be left out.", "The remaining notes are on the crystal's structure and ground state.", "r²SCAN+rVV10 puts Cu's and Ag's filled d levels too high, so such a compound's gap is typically 0.6 to 1.1 eV too narrow, and can close."], "caution": "Some of these results are doubtful; see the notes after them.", "values": {"host_band_gap_eV": 0.68, "stable_charges": [0, -1, -2], "further_charges_may_be_stable": true, "transition_levels": [{"charges": "0/-1", "above_valence_band_eV": 0.07, "below_conduction_band_eV": 0.62}, {"charges": "-1/-2", "above_valence_band_eV": 0.49, "below_conduction_band_eV": 0.2}], "formation_energy_with_fermi_level_at_valence_band_top_eV": {"0": 1.35, "-1": 1.41, "-2": 1.9, "-3": 2.67, "-4": 3.67}, "formation_energy_with_fermi_level_in_mid_gap_eV": 1.07, "growth_for_these_energies": {"favours_the_defect": "most", "chemical_potentials_from_elements_at_0_K_eV": {"Ni": -0.73, "Ge": -0.14}, "in_equilibrium_with": ["the phases into which the crystal would decompose, in its place", "elemental Te", "solid GeTe from Alexandria", "solid NiTe₂ from the Materials Project"]}, "unpaired_electrons": {"0": null, "-1": 3, "-2": 2}, "capture_of_a_carrier": {"charge_before": -2, "captures": "hole", "zero_phonon_line_eV": 0.49, "relaxation_energy_eV": 0.04, "mean_phonon_energy_meV": null, "huang_rhys_factor": null, "classical_barrier_to_nonradiative_capture_eV": null, "emission_peak_if_radiative_eV": 0.44, "emission_width_at_300_K_eV": 0.11}}, "structure": {"cell": {"a": 13.102, "b": 7.352, "c": 6.824}, "sites": [["Ag", "8b", 0.1386, 0.1679, 0], ["Ge", "4a", 0, 0.355, 0.4977], ["Te", "8b", 0.1633, 0.1932, 0.3988], ["S", "4a", 0, 0.3616, 0.8517]], "relaxed_in": "r²SCAN+rVV10", "starting_structure": "a calculated one from the Alexandria database"}, "ground_state": {"method": "r²SCAN+rVV10", "program": "our DFT code", "energy_above_hull_meV_per_atom": 59, "magnetic_order": "none"}, "notes_on_the_results": {"notes": ["Charges from 0 to −4 were calculated, in a supercell of 48 atoms whose images lie 10.0 Å apart. There, at one mean-value k-point, away from Γ, VASP relaxed 30 defect structures with PBEsol, and then, with r²SCAN+rVV10, the best at each charge that the defect held. A relaxation stops, often at its first step in the second functional, once it is predicted to gain under 4 meV more in the first or 8 meV in the second, and that gain is counted. One that runs out of steps may have up to 50 meV left. The size correction (after Kumagai and Oba) uses a static permittivity of 12.4 to 16.2 by axis, from our DFT code's perturbation theory with r²SCAN. That functional gives this crystal a direct gap of only 0.48 eV, so the permittivity is a rough one, from a coarse k-mesh that avoids the points of high symmetry.", "Aligned by the mean electrostatic potential, HSE06's valence-band top lies 0.29 eV below r²SCAN+rVV10's, and its conduction-band bottom 0.16 eV above r²SCAN+rVV10's, whose gap is 0.23 eV with the supercell's settings. These values leave out spin–orbit coupling, which narrows the ground state's gap by 0.03 eV. Unless it is said below, a deep level stays put while those edges move, so its depth changes by that edge's shift.", "At a charge of 0 the hole has a wide orbital made of the band's own states, so that hole's energy is counted from the valence-band top, and moves with it from r²SCAN to HSE06.", "At a charge of −2, with two unpaired electrons and 69% of the atoms' spin on one Ni, it has 2 S at 2.22 to 2.25 Å and 2 Te at 2.57 Å, where Ge had 2 S at 2.31 to 2.42 Å and 2 Te at 2.54 Å, and lies 0.5 Å off the site. At a charge of −1, with three unpaired electrons and 50% of the atoms' spin on one Ni, it has 2 S at 2.21 to 2.24 Å and 2 Te at 2.51 Å, where Ge had 2 S at 2.31 to 2.42 Å and 2 Te at 2.54 Å. At a charge of 0, with two unpaired electrons and 60% of the atoms' spin on one Ni, it has 2 S at 2.20 Å and 2 Te at 2.50 Å, where Ge had 2 S at 2.31 to 2.42 Å and 2 Te at 2.54 Å, and lies 0.3 Å off the site.", "At a charge of −4 it or the atoms near it can rearrange, but the best such structure that was found misses being stable by 0.41 eV where it comes nearest: it has 2 S at 2.16 Å and 2 Te at 2.47 Å, where Ge had 2 S at 2.31 to 2.42 Å and 2 Te at 2.54 Å, and lies 0.4 Å off the site.", "These energies put the crystal 59 meV per atom above its competing phases of other formulas, so it is taken as level with them, which narrows the chemical potentials' range or fixes them.", "At a charge of −2 the defect can capture a hole from the valence-band top, which frees 0.49 eV. The atoms then move, by 4.6 amu^½ Å in mass-weighted distance, and give 0.04 eV to phonons, so the emission peaks at 0.44 eV. Of that relaxation, 0.02 eV is the correction for the cell's size, mostly for the ions' polarisation beyond it. The motion and its forces are only those within the cell. They relax too little within the cell for the phonons' energy to be told from noise, but by a classical estimate the band is 0.11 eV wide at half its height at 300 K. As it came, that energy is 21 meV, for a Huang–Rhys factor of 2.0, which is only for information. The two states' parabolas cross 1.2 eV up, which is the classical barrier to capture without light. Any error in HSE06's gap passes into these energies. This isn't the light of a transition within Ni's own d or f shells, which wasn't calculated. With so little relaxation the barrier can't be told from noise either. In our tests in GaN, this method's emission peaks were 0.15 to 0.9 eV too low.", "Where Ni has a partly filled d or f shell, its levels are less sure, since r²SCAN misplaces such a shell. The spin isn't settled, since with four unpaired electrons the charge of 0 lies only about 0.09 eV higher than with two. No run was made at a positive charge, since the search stops where PBEsol shows no level of the defect's own for more holes, so such a state isn't ruled out. That near the conduction-band bottom, and at so high a charge, (−1/−2) may not lie in the gap at all, given the error of the correction for the cell's size.", "No growth is in equilibrium with so unstable a crystal. Its own atoms' chemical potentials are on average 0.06 eV higher than those that are used, and one element's may be many times that, which would shift the formation energies, but not the levels."]}, "run_times": {"this_property": ["Our DFT code, r²SCAN single point, 2 runs (12 atoms): 17 s (36 k-points) and 28 s (120 k-points) on 4 vCPUs (AMD EPYC).", "Our DFT code, r²SCAN single point with band energies, 2 runs (12 atoms, 72 k-points): 29 s (bands at 22 k-points) and 3.0 min (bands at 86 k-points) on 4 vCPUs (AMD EPYC).", "Our DFT code, HSE06 single point with band energies, 2 runs (12 atoms, 48 k-points): 3.8 min (bands at 4 k-points) and 3.8 min (bands at 5 k-points) on 16 vCPUs (AMD EPYC).", "Our DFT code, HSE06 single point (12 atoms, 48 k-points): 2.4 min on 16 vCPUs (AMD EPYC).", "Our DFT code, r²SCAN single point with band energies (12 atoms, 64 k-points, bands at 4 k-points): 19 s on 4 vCPUs (AMD EPYC).", "Our DFT code, r²SCAN DFPT permittivity and Born charges with their ground state (12 atoms, 36 k-points): 4.6 min on 16 vCPUs (AMD EPYC).", "Our DFT code, r²SCAN DFPT Γ-point phonons with their ground state (12 atoms, 36 k-points): 36 min on 16 vCPUs (AMD EPYC).", "pydefect, finite-size charge corrections, 36 runs: 2 to 3 s each on 4 vCPUs, summing to 82 s.", "Its runs, timed or not, include those on the perfect crystal, and any on an element, but not those behind its hull of competing phases."]}}